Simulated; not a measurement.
{"formula": "PdGeTeO6", "space_group": "P-31c", "property": "effective masses", "method": {"name": "r²SCAN without spin–orbit coupling or phonons, as the bare bands' conductivity masses, averaged over each edge's carriers at 300 K", "program": "The DFT code and BoltzTraP2 26.3.1", "known_error": "We have no test on magnets or on bands as narrow as its holes', whose masses depend strongly on the functional, and whose real carriers often hop as small polarons."}, "notes": ["A carrier's mass is the harmonic mean over directions.", "The distance to the next band is the least at one k-point, among the states within 0.1 eV of the edge.", "Spin–orbit coupling on its heavy atoms can change the masses markedly.", "The moments are held in their order, which a real crystal may have lost at 300 K. Another order, even of nearly the same energy, can halve or double a heavy mass.", "Coordinates of k are in the reciprocal axes of the conventional cell.", "The remaining notes are on the crystal's structure and ground state.", "r²SCAN can choose the wrong magnetic order, or give one to a crystal that really has none."], "caution": "Some of these results are doubtful; see the notes after them.", "structure": {"cell": {"a": 5.045, "c": 9.335}, "sites": [["Pd", "2b", 0, 0, 0], ["Ge", "2c", "1/3", "2/3", 0.25], ["Te", "2d", "2/3", "1/3", 0.25], ["O", "12i", 0.0051, 0.3689, 0.1381]], "relaxed_in": "r²SCAN", "starting_structure": "a calculated one from the Alexandria database"}, "values": {"electron_mass_mₑ": 2.9, "electron_masses_by_direction_mₑ": {"in the ab plane": 2.8, "along c": 3.0}, "electron_density_of_states_mass_mₑ": 7.5, "effective_density_of_conduction_states_at_300_K_per_cm3": 5.2e+20, "conduction_bottom_at": "near k = (0.32, −0.15, 0.39)", "distance_to_the_next_conduction_band_of_its_spin_eV": 0.15, "hole_mass_mₑ": 7.1, "hole_masses_by_direction_mₑ": {"in the ab plane": 9.1, "along c": 4.9}, "hole_density_of_states_mass_mₑ": 19, "effective_density_of_valence_states_at_300_K_per_cm3": 2e+21, "valence_top_at": "near k = (0.11, 0.11, 0.3)", "distance_to_the_next_valence_band_of_its_spin_eV": 0.0}, "ground_state": {"method": "r²SCAN", "program": "dft", "energy_above_hull_meV_per_atom": 30, "magnetic_order": "antiferromagnetic"}, "notes_on_the_results": {"notes": ["The gap of these bands, 1.89 eV, is well under HSE06's, 3.38, so their edges may be other states than the real ones, or have other shapes.", "The remaining notes are on the crystal's structure and ground state.", "Without a U, the gap in r²SCAN of a compound with moments on an open d shell can be several times too narrow."]}, "run_times": {"this_property": ["r²SCAN single point with band energies, 5 runs (18 atoms, 256 k-points, spin-polarised): from 15 s (bands at 2 k-points) to 59 s (bands at 320 k-points) on 16 vCPUs (AMD EPYC), summing to 3.0 min.", "BoltzTraP2, band interpolation and Boltzmann transport (18 atoms, 12 bands, 281 irreducible k-points): 7 s on 4 vCPUs (Intel Xeon).", "Together these used 48 vCPU-minutes."]}}